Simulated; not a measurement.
{"formula": "InBr", "space_group": "I4_1/amd", "property": "orbital make-up of the electronic states", "method": {"name": "r²SCAN+rVV10, with Löwdin's projections of the states", "program": "our DFT code", "known_error": "In our tests on 61 crystals, our DFT code and VASP agreed within 0.05 eV on a centre and 1 point on a share nine times in ten, but another choice of orbitals often changes a share by 10 to 60% of itself, and typically moves a centre by 0.1 eV, or by 0.3 for an early metal's d and 0.7 for a metal's p."}, "notes": ["Our DFT code projects the states on free atoms' orbitals, made orthogonal by Löwdin's method, and our own script averages over energy, so counts and shares are approximate.", "A shell's centre is the mean energy of the middle 80% of its filled states, over all its element's atoms, and its marks are the means around their 10% and 90% points. Its count includes its share of the bonds, so a formally empty shell has one too.", "Energies are from the valence-band top, and states are counted down to −17 eV. A shell may have gaps between its marks, so its centre is a mean and needn't be a level. Weight in a distant band can pull a mark far out, and the centre too.", "The shares of the highest filled and the lowest empty state are means over any states that are degenerate with them. Those within 0.3 eV can differ, since a flatter band nearby can outweigh that state.", "The rest of the states lies in shells that aren't named, such as most elements' outer s, or in no orbital, as between the atoms.", "These states are calculated without spin–orbit coupling, which would split Br 4p and In 5p.", "The remaining notes are on the crystal's structure and ground state.", "The gap of a halide in r²SCAN+rVV10 is typically 25 to 35% too narrow, by our tests."], "values": {"filled_shells": {"In 5s": {"electrons_per_atom": 1.8, "centre_eV": -3.45, "lower_mark_eV": -6.0, "upper_mark_eV": -0.8}, "In 5p": {"electrons_per_atom": 1.0, "centre_eV": null, "lower_mark_eV": null, "upper_mark_eV": -1.7}, "Br 4p": {"electrons_per_atom": 5.3, "centre_eV": -3.41, "lower_mark_eV": -5.3, "upper_mark_eV": -1.7}}, "shares_within_0.3_eV_of_the_valence_band_top_percent": {"In 5s": 64, "Br 4p": 31, "In 5p": 4, "the rest": 1}, "shares_within_0.3_eV_of_the_conduction_band_bottom_percent": {"In 5p": 77, "Br 4p": 5, "In 5s": 4, "the rest": 14}, "shares_of_the_highest_filled_state_percent": {"In 5s": 66, "Br 4p": 32, "In 5p": 1, "the rest": 1}, "shares_of_the_lowest_empty_state_percent": {"In 5p": 81, "In 5s": 2, "Br 4p": 1, "the rest": 15}}, "structure": {"origin_choice": 2, "cell": {"a": 4.516, "c": 24.469}, "sites": [["In", "8e", 0, 0.25, 0.0523], ["Br", "8e", 0, 0.25, 0.1742]], "relaxed_in": "r²SCAN+rVV10", "starting_structure": "a calculated one from the Alexandria database"}, "ground_state": {"method": "r²SCAN+rVV10", "program": "our DFT code", "energy_above_hull_meV_per_atom": 0, "magnetic_order": "none"}, "notes_on_the_results": {"notes": ["Part of In 5p lies far down, among the s bands, which pull its lower mark down to −15.2 eV, and can pull its centre too, which comes out at −4.96 eV, so neither is given as a value.", "The remaining notes are on the crystal's structure and ground state.", "The crystal's relaxation began in space group C2/c with 8 atoms in the primitive cell, and ended within 0.03 Å of the higher symmetry of space group I4_1/amd."]}, "run_times": {"this_property": ["Our DFT code, r²SCAN+rVV10 single point with density of states (8 atoms, 108 k-points, 845-point k-mesh for the density of states): 42 s on 16 vCPUs (Intel Xeon)."]}}